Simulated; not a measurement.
{"formula": "Zn2V3O8", "space_group": "P1", "property": "electronic permittivity and Born charges", "method": {"name": "HSE06 perturbation theory, with the ions held, on the structure from r²SCAN+U (U = 1 eV on V), in its magnetic order", "program": "dft", "known_error": "In our tests of HSE06 on 15 magnetic insulators, beside four in which it gave no value or didn't finish, the electronic permittivity was typically 6% from the measured one, and no crystal's mean error was much over 10%, except in two compounds of Eu, whose values were 20 and 51% too high."}, "notes": ["The indices and the reflectance, at normal incidence, hold well below the gap and above the vibrations, and the polarisability is by Clausius and Mossotti's relation. A single permittivity is a mean over directions, and the single index and the reflectance follow from the mean electronic permittivity. The principal indices are listed lowest first, and the birefringence is their spread.", "Tensors have x along a and y in the plane of a and b, and a Born tensor is that of the atom at its site's listed position, with a row for each direction of the field. An element's sites are numbered in the structure's order.", "The structure's stability wasn't tested in HSE06.", "The remaining notes are on the crystal's structure and ground state.", "r²SCAN+U can choose the wrong magnetic order, or give one to a crystal that really has none.", "A U can give moments to a compound with one d electron that really has none, as it does the metal SrVO₃, and VO₂, whose ions really pair.", "With a U, an order of the d orbitals can distort a crystal far more than it really does."], "caution": "Some of these results are doubtful; see the notes after them.", "structure": {"cell": {"a": 4.987, "b": 5.876, "c": 5.894, "alpha": 60.18, "beta": 89.2, "gamma": 72.54}, "sites": [["Zn", "1a", 0, 0, 0], ["Zn", "1a", 0.2793, 0.2439, 0.3809], ["V", "1a", 0.1148, 0.644, 0.677], ["V", "1a", 0.6235, 0.6022, 0.9562], ["V", "1a", 0.6321, 0.6177, 0.4164], ["O", "1a", 0.392, 0.4197, 0.5555], ["O", "1a", 0.3928, 0.8435, 0.5782], ["O", "1a", 0.3993, 0.4041, 0.0271], ["O", "1a", 0.42, 0.8452, 0.0694], ["O", "1a", 0.8636, 0.4021, 0.2879], ["O", "1a", 0.8798, 0.8292, 0.3446], ["O", "1a", 0.8825, 0.4028, 0.7869], ["O", "1a", 0.8982, 0.8279, 0.8132]], "relaxed_in": "r²SCAN+U (U = 1 eV on V)", "starting_structure": "a calculated one from the Alexandria database"}, "values": {"electronic_permittivity": 4.84, "refractive_index": 2.2, "principal_refractive_indices": [1.941, 2.31, 2.326], "birefringence": 0.386, "reflectance_below_the_gap": 0.141, "electronic_polarisability_Å3_per_formula_unit": 18.9, "electronic_permittivity_tensor": [[5.39, 0.14, -0.07], [0.14, 4.29, 0.73], [-0.07, 0.73, 4.83]], "born_charges_e": [{"site": "Zn1", "mean": 2.46, "tensor": [[2.16, -0.07, -0.2], [-0.04, 2.76, -0.26], [0.06, -0.16, 2.46]]}, {"site": "Zn2", "mean": 2.4, "tensor": [[2.45, 0.15, -0.12], [0.07, 2.61, -0.42], [0.02, -0.39, 2.15]]}, {"site": "V1", "mean": 4.95, "tensor": [[6.25, -1.33, 0.49], [0.01, 3.93, 1.76], [-0.39, 1.85, 4.68]]}, {"site": "V2", "mean": 4.43, "tensor": [[5.36, 0.91, -0.08], [0.29, 3.35, 1.29], [-0.01, 1.26, 4.58]]}, {"site": "V3", "mean": 4.78, "tensor": [[6.08, 1.23, -0.84], [0.47, 3.47, 1.25], [-0.26, 1.22, 4.79]]}, {"site": "O1", "mean": -2.58, "tensor": [[-3.71, -0.16, 0.95], [0.05, -2.24, -0.54], [1.06, -0.55, -1.78]]}, {"site": "O2", "mean": -2.35, "tensor": [[-2.58, -0.2, 0.21], [-0.14, -2.2, -0.06], [0.07, -0.1, -2.27]]}, {"site": "O3", "mean": -2.25, "tensor": [[-3.24, -0.8, -0.08], [-0.86, -1.36, -0.07], [-0.34, -0.1, -2.15]]}, {"site": "O4", "mean": -2.2, "tensor": [[-1.84, 0.4, -0.31], [0.46, -2.05, -0.73], [-0.39, -0.66, -2.7]]}, {"site": "O5", "mean": -2.27, "tensor": [[-2.24, 0.49, -0.55], [0.43, -1.98, -0.76], [-0.39, -0.74, -2.61]]}, {"site": "O6", "mean": -2.53, "tensor": [[-3.39, -0.82, -0.34], [-0.91, -1.43, -0.41], [-0.54, -0.22, -2.78]]}, {"site": "O7", "mean": -2.37, "tensor": [[-2.48, -0.13, 0.21], [-0.23, -2.26, -0.07], [0.17, -0.18, -2.35]]}, {"site": "O8", "mean": -2.48, "tensor": [[-2.82, 0.32, 0.67], [0.39, -2.61, -0.99], [0.95, -1.22, -2.01]]}]}, "ground_state": {"method": "r²SCAN+U", "program": "dft", "energy_above_hull_meV_per_atom": 30, "magnetic_order": "ferrimagnetic"}, "notes_on_the_results": {"notes": ["Where the gap without exact exchange is narrow or closed, as it is here, HSE06's electronic permittivity can be far off.", "The remaining notes are on the crystal's structure and ground state.", "The crystal's relaxation began in space group C2/m with 13 atoms in the primitive cell, and didn't keep that symmetry.", "Against the structure on which the magnetic orders were first compared, the lowest one's relaxation strains the crystal by up to 1.6% and shifts atoms by up to 0.14 Å."]}, "run_times": {"this_property": ["HSE06 single point (13 atoms, 64 k-points, spin-polarised): 6.3 min on 16 vCPUs (AMD EPYC).", "HSE06 DFPT permittivity and Born charges with their ground state (13 atoms, 64 k-points, spin-polarised): 18 min on 32 vCPUs (AMD EPYC).", "Together these used 11 vCPU-hours."]}}